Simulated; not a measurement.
{"material": "amorphous As₈Te₈₄Se₈", "nominal_atomic_percent": {"As": 8.0, "Se": 8.0, "Te": 84.0}, "how_its_cells_were_made": "A learned potential (a NEP) cooled 6 melts of about 100 atoms (starting temperature 1200 K) at 0.7 K/ps, under 0.3 GPa, and another, PET-MAD, annealed them. VASP, in r²SCAN+rVV10 without spin, then relaxed each glass's atoms and volume at 0 K. The melts were cooled under a load, which was chosen to bring six trial glasses near their measured densities. So fast a quench leaves more disorder than a real glass has, and the composition may really crystallise or unmix.", "cell": "Number 5 of 6. One cell's values scatter about the glass's.", "atoms_in_the_cell": {"As": 8, "Se": 8, "Te": 84}, "structure": {"method": "A learned potential's quench, last relaxed in r²SCAN+rVV10 by our DFT code.", "cubic_cell_side_angstrom": 15.194, "positions_angstrom": {"As": [[14.18, 6.01, 0.99], [1.3, 0.12, 8.08], [2.94, 14.0, 0.71], [11.91, 1.66, 10.14], [8.35, 4.29, 7.79], [0.11, 11.47, 8.13], [9.79, 11.13, 8.74], [14.05, 8.64, 9.29]], "Se": [[3.06, 14.17, 6.9], [13.09, 10.8, 8.91], [2.17, 2.07, 14.25], [5.97, 13.97, 0.54], [4.98, 0.91, 9.1], [13.83, 3.87, 15.01], [1.02, 9.77, 9.53], [14.53, 7.72, 7.06]], "Te": [[0.88, 11.9, 12.97], [13.71, 2.26, 5.63], [14.5, 2.28, 10.22], [2.93, 3.57, 1.07], [10.38, 8.51, 9.01], [10.16, 10.9, 12.46], [12.31, 14.45, 13.2], [0.12, 0.3, 12.05], [10.33, 5.34, 14.29], [5.15, 6.88, 0.48], [1.56, 6.17, 10.33], [6.14, 4.97, 5.04], [0.22, 11.45, 1.6], [0.54, 3.6, 6.99], [11.66, 14.28, 10.14], [6.92, 8.38, 8.58], [6.32, 5.58, 9.05], [14.83, 8.76, 2.59], [3.15, 15.01, 3.14], [11.87, 9.16, 1.69], [13.61, 8.24, 12.8], [5.97, 4.25, 14.86], [2.54, 2.85, 5.2], [8.95, 11.58, 1.18], [7.39, 8.24, 14.96], [4.24, 4.65, 7.08], [0.14, 12.93, 4.29], [3.41, 7.71, 6.22], [9.51, 10.92, 6.09], [11.12, 5.05, 11.59], [6.88, 13.17, 6.33], [12.69, 11.4, 13.39], [8.98, 9.25, 2.87], [9.59, 13.77, 13.8], [6.44, 11.53, 15.15], [2.51, 8.37, 2.66], [0.18, 14.38, 0.42], [7.27, 2.59, 6.1], [9.56, 14.25, 3.08], [6.43, 8.62, 4.17], [10.45, 1.4, 4.47], [6.93, 13.4, 11.58], [7.2, 11.46, 9.09], [2.37, 5.62, 3.64], [1.23, 6.1, 14.84], [7.91, 4.8, 13.02], [9.04, 1.34, 13.41], [3.1, 11.53, 1.6], [6.15, 0.26, 13.54], [5.64, 11.16, 4.25], [4.8, 1.88, 2.35], [15.15, 1.15, 2.4], [14.31, 5.67, 11.62], [3.49, 11.74, 7.85], [6.09, 2.36, 10.87], [10.82, 14.83, 7.38], [11.72, 4.09, 6.47], [2.85, 10.38, 5.33], [4.18, 9.13, 12.2], [8.79, 2.54, 9.74], [4.14, 8.63, 8.77], [12.36, 11.93, 1.39], [3.69, 11.88, 12.84], [4.34, 13.86, 10.54], [12.52, 12.99, 4.08], [11.23, 5.99, 2.9], [14.4, 14.56, 6.68], [15.02, 9.96, 5.84], [3.51, 5.51, 12.18], [13.04, 5.07, 8.76], [0.89, 8.77, 13.97], [10.35, 8.06, 11.79], [9.16, 2.35, 2.1], [3.17, 2.76, 11.99], [6.88, 8.71, 12.16], [11.76, 2.17, 12.74], [12.8, 2.3, 1.53], [10.2, 6.81, 5.4], [11.62, 9.15, 5.82], [8.18, 0.13, 7.99], [0.92, 13.6, 10.18], [6.9, 14.58, 3.87], [14.81, 5.32, 3.48], [8.62, 5.03, 2.37]]}}, "density": {"method": "The volume that VASP's r²SCAN+rVV10 gave after the learned potential's quench.", "known_error": "It was about 4% under the measured density in 32 chalcogenide glasses and films.", "g_per_cm3": 5.66}, "thermal_conductivity": {"method": "Calculated by the harmonic theory of Allen and Feldman, in r²SCAN+rVV10 without spin, by our plane-wave PAW DFT code. That relaxed the cell's atoms again at its volume, to 0.003 eV/Å, and found its force constants by perturbation theory, at 300 eV and Γ. They were interpolated to 4×4×4 wavevectors. The long-ranged forces of the Born charges are left out in this cell, where the filled and empty levels at that k-point, which may be a defect's, lie within 0.5 eV, and the levels there are smeared by 0.05 eV. A mode's diffusivity sums its couplings to the others by the heat flux, and we gave that sum's delta function a Gaussian's standard deviation of 0.26 meV, which is four spacings of the lower half of the modes. The modes have Bose–Einstein statistics, and the structure is frozen at every temperature. Anharmonicity, the long free paths of sound waves, any electrons' heat and a film's interfaces are left out.", "known_error": "It usually reads low, and it failed its check on changes. For about 35 chalcogenide glasses and films at room temperature, it gave a median of about 0.75 of the measured value, and 0.6 to 1.15 for eight in ten. Most bulk selenides read about 0.7, as did Ge₂Sb₂Te₅, the best-measured film, while one laboratory's films and two Te-rich glasses mostly read high. It followed the changes among bulk Ge–Ga–Se glasses, but among like tellurides it did worse than assuming none. Other temperatures are unchecked, and many such glasses soften or crystallise below 600 K.", "cautions": ["Some of these results are doubtful; see the notes after them."], "at_300_k_w_per_m_k": 0.15, "along_x_y_and_z_at_300_k_w_per_m_k": [0.164, 0.169, 0.118], "by_temperature_w_per_m_k": {"100 K": 0.143, "150 K": 0.147, "200 K": 0.149, "250 K": 0.15, "300 K": 0.15, "400 K": 0.151, "500 K": 0.151, "600 K": 0.151}, "notes_on_the_results": {"cautions": ["In this cell, some interpolated modes away from Γ are imaginary, and are left out.", "It had an imaginary mode of 0.6 cm⁻¹ at Γ, and was pushed along that and relaxed again."]}}, "run_times": ["r²SCAN+rVV10 relaxation, perturbation theory and Allen–Feldman sums in our DFT code (100 atoms): 7,545 s on 16 vCPUs (AMD EPYC)."]}